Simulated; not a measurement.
{"series": "Hyperfine couplings: single H atoms in oxygen vacancies in amorphous In–Ga–Zn oxide (In:Ga:Zn = 5:1:3)", "what_changes": "the site", "about": "These values are gathered from the members' own records, and the series may have further members that aren't given here. A pair of members is compared in the methods that have both. The methods disagree on it if two put it in opposite orders, each by more than any stated margin, and it's otherwise too close to tell if one is within that margin. Signs are counted likewise. A percentage is null where the mean size is within the margin. Agreement between methods doesn't show that they're right.", "quantities": [{"quantity": "the standard deviation of the whole ESR pattern at charge 0 (with one electron trapped on metals), in mT", "methods_and_checks": ["Plane-wave PAW DFT in VASP 6.6.1, with the potentials In_d, Ga_d_GW, Zn, O and H, at 450 eV, in a periodic amorphous cell of about 72 metal atoms, made self-consistent at the one k-point (¼, ¼, ¼). Each run begins with a rough one in PBEsol, which in a charged cell gives a BRMIX warning, as it starts from neutral atoms. Every run is a single point at a structure that r²SCAN relaxed in our DFT code, in a cell that a learned potential had quenched. A defect's structure is a minimum from a search about one site. It needn't be the lowest there, nor its charge the stable one. The cell has one defect for about 100 O, and a uniform background cancels any charge. Its O are matched to the perfect film's by the least movement, which also names any vacant site, and a distance from the defect is from the nearest of that site and its H. r²SCAN and LAK are meta-GGAs, and HSE06 is a screened hybrid. A hyperfine coupling, as ESR or ENDOR sees it, is between the cell's one unpaired electron and a nucleus, with the atoms at rest, scalar relativity and no spin–orbit coupling. It has an isotropic (Fermi contact) part and a dipolar one, and its principal values include both. The core's polarisation is included for O, and left out for the metals. The nuclear g-factors are 5.586 for ¹H, −0.758 for ¹⁷O, 1.231 for ¹¹⁵In, 1.344 for ⁶⁹Ga and 0.350 for ⁶⁷Zn, from PySCF's table. An atom's spin is that within its own sphere, so the atoms' spins add up to less than one, and H's small sphere holds only about 37% of a neutral H atom's. The spread is the share of the atoms over which the spin lies, by the participation ratio of their spins' sizes. The pattern's standard deviation is that in field of all the ESR lines together, resolved splittings included, from the couplings of all the cell's In, Ga and H, taken as those isotopes, over all directions, at a g of 2 and in a much greater field. It isn't one line's width, and where one nucleus gives most of it, ESR may see separate lines. In, Ga and Zn count as bonded to O within 2.65, 2.35 and 2.5 Å, and to H within 2.45, 2.2 and 2.25, and H to O within 1.3. Such a form is almost never the stable one, and many sites have none. Of about 2,100, 99% lay over the mean of the two neighbouring charges in HSE06, and a neutral H atom by 1.7 to 3.2 eV. In eight small radicals in r²SCAN, each element's largest principal values were on average within 3% of those of PySCF with all electrons. In another, whose spin lies in a p orbital of O, r²SCAN's isotropic part there was 50% too large, and HSE06's 4%. At a Zn with spin in its d shell, the core's term that is left out can exceed the isotropic coupling. In six defects' cells in r²SCAN, four k-points moved the largest isotropic coupling by at most 3%, though in three the gap closed, so a larger cell, which wasn't tried, might not hold the electron so. LAK's and HSE06's values are at r²SCAN's structure, and would differ at their own. No second code has repeated a film. Against the largest principal values at ten nuclei, of interstitial Zn in ZnSe, H in CaF₂, muonium in MgO and the radicals ZnH, GaO and InO, HSE06's median miss was 5%, with eight within 30%, which passes our bars of 15% and three quarters. r²SCAN's was 5%, and LAK's 6%. But the only Ga and In among them, in GaO and InO, were 46 and 68% too small in HSE06, 30 and 44% in r²SCAN, and 10 and 12% in LAK. We found no measured coupling of a vacancy, or in a film."], "members": [{"member": "cell 1, site 108", "note": "Its form lies over another that a wider search found at its site."}, {"member": "cell 2, site 151", "note": "Its form is shallow in r²SCAN, and may ionise in a larger cell.", "r²SCAN": 66.9, "LAK": 62.5, "HSE06": 70.2}, {"member": "cell 4, site 101", "note": "Its form is shallow in r²SCAN, and may ionise in a larger cell. Its form lies over another that a wider search found at its site. Its form relaxes to another structure in HSE06.", "r²SCAN": 306.0, "LAK": 306.9, "HSE06": 338.9}, {"member": "cell 4, site 110", "note": "Its form relaxes to another structure in HSE06, and ionises."}, {"member": "cell 6, site 143", "note": "Its form is shallow in r²SCAN, and may ionise in a larger cell.", "r²SCAN": 354.2, "LAK": 359.1, "HSE06": 373.3}]}, {"quantity": "¹H's isotropic coupling at an H that isn't a hydroxyl's at charge 0 (with one electron trapped on metals), in MHz", "methods_and_checks": ["Plane-wave PAW DFT in VASP 6.6.1, with the potentials In_d, Ga_d_GW, Zn, O and H, at 450 eV, in a periodic amorphous cell of about 72 metal atoms, made self-consistent at the one k-point (¼, ¼, ¼). Each run begins with a rough one in PBEsol, which in a charged cell gives a BRMIX warning, as it starts from neutral atoms. Every run is a single point at a structure that r²SCAN relaxed in our DFT code, in a cell that a learned potential had quenched. A defect's structure is a minimum from a search about one site. It needn't be the lowest there, nor its charge the stable one. The cell has one defect for about 100 O, and a uniform background cancels any charge. Its O are matched to the perfect film's by the least movement, which also names any vacant site, and a distance from the defect is from the nearest of that site and its H. r²SCAN and LAK are meta-GGAs, and HSE06 is a screened hybrid. A hyperfine coupling, as ESR or ENDOR sees it, is between the cell's one unpaired electron and a nucleus, with the atoms at rest, scalar relativity and no spin–orbit coupling. It has an isotropic (Fermi contact) part and a dipolar one, and its principal values include both. The core's polarisation is included for O, and left out for the metals. The nuclear g-factors are 5.586 for ¹H, −0.758 for ¹⁷O, 1.231 for ¹¹⁵In, 1.344 for ⁶⁹Ga and 0.350 for ⁶⁷Zn, from PySCF's table. An atom's spin is that within its own sphere, so the atoms' spins add up to less than one, and H's small sphere holds only about 37% of a neutral H atom's. The spread is the share of the atoms over which the spin lies, by the participation ratio of their spins' sizes. The pattern's standard deviation is that in field of all the ESR lines together, resolved splittings included, from the couplings of all the cell's In, Ga and H, taken as those isotopes, over all directions, at a g of 2 and in a much greater field. It isn't one line's width, and where one nucleus gives most of it, ESR may see separate lines. In, Ga and Zn count as bonded to O within 2.65, 2.35 and 2.5 Å, and to H within 2.45, 2.2 and 2.25, and H to O within 1.3. Such a form is almost never the stable one, and many sites have none. Of about 2,100, 99% lay over the mean of the two neighbouring charges in HSE06, and a neutral H atom by 1.7 to 3.2 eV. In eight small radicals in r²SCAN, each element's largest principal values were on average within 3% of those of PySCF with all electrons. In another, whose spin lies in a p orbital of O, r²SCAN's isotropic part there was 50% too large, and HSE06's 4%. At a Zn with spin in its d shell, the core's term that is left out can exceed the isotropic coupling. In six defects' cells in r²SCAN, four k-points moved the largest isotropic coupling by at most 3%, though in three the gap closed, so a larger cell, which wasn't tried, might not hold the electron so. LAK's and HSE06's values are at r²SCAN's structure, and would differ at their own. No second code has repeated a film. Against the largest principal values at ten nuclei, of interstitial Zn in ZnSe, H in CaF₂, muonium in MgO and the radicals ZnH, GaO and InO, HSE06's median miss was 5%, with eight within 30%, which passes our bars of 15% and three quarters. r²SCAN's was 5%, and LAK's 6%. But the only Ga and In among them, in GaO and InO, were 46 and 68% too small in HSE06, 30 and 44% in r²SCAN, and 10 and 12% in LAK. We found no measured coupling of a vacancy, or in a film."], "members": [{"note": "Its form lies over another that a wider search found at its site."}, {"note": "Its form is shallow in r²SCAN, and may ionise in a larger cell.", "r²SCAN": 13.0, "LAK": 12.0, "HSE06": 10.0}, {"note": "Its form is shallow in r²SCAN, and may ionise in a larger cell. Its form lies over another that a wider search found at its site. Its form relaxes to another structure in HSE06.", "r²SCAN": 31.0, "LAK": 30.0, "HSE06": 24.0}, {"note": "Its form relaxes to another structure in HSE06, and ionises."}, {"note": "Its form is shallow in r²SCAN, and may ionise in a larger cell.", "r²SCAN": 66.0, "LAK": 65.0, "HSE06": 57.0}]}, {"quantity": "¹¹⁵In's isotropic coupling at the metal with the most spin at charge 0 (with one electron trapped on metals), in MHz", "methods_and_checks": ["Plane-wave PAW DFT in VASP 6.6.1, with the potentials In_d, Ga_d_GW, Zn, O and H, at 450 eV, in a periodic amorphous cell of about 72 metal atoms, made self-consistent at the one k-point (¼, ¼, ¼). Each run begins with a rough one in PBEsol, which in a charged cell gives a BRMIX warning, as it starts from neutral atoms. Every run is a single point at a structure that r²SCAN relaxed in our DFT code, in a cell that a learned potential had quenched. A defect's structure is a minimum from a search about one site. It needn't be the lowest there, nor its charge the stable one. The cell has one defect for about 100 O, and a uniform background cancels any charge. Its O are matched to the perfect film's by the least movement, which also names any vacant site, and a distance from the defect is from the nearest of that site and its H. r²SCAN and LAK are meta-GGAs, and HSE06 is a screened hybrid. A hyperfine coupling, as ESR or ENDOR sees it, is between the cell's one unpaired electron and a nucleus, with the atoms at rest, scalar relativity and no spin–orbit coupling. It has an isotropic (Fermi contact) part and a dipolar one, and its principal values include both. The core's polarisation is included for O, and left out for the metals. The nuclear g-factors are 5.586 for ¹H, −0.758 for ¹⁷O, 1.231 for ¹¹⁵In, 1.344 for ⁶⁹Ga and 0.350 for ⁶⁷Zn, from PySCF's table. An atom's spin is that within its own sphere, so the atoms' spins add up to less than one, and H's small sphere holds only about 37% of a neutral H atom's. The spread is the share of the atoms over which the spin lies, by the participation ratio of their spins' sizes. The pattern's standard deviation is that in field of all the ESR lines together, resolved splittings included, from the couplings of all the cell's In, Ga and H, taken as those isotopes, over all directions, at a g of 2 and in a much greater field. It isn't one line's width, and where one nucleus gives most of it, ESR may see separate lines. In, Ga and Zn count as bonded to O within 2.65, 2.35 and 2.5 Å, and to H within 2.45, 2.2 and 2.25, and H to O within 1.3. Such a form is almost never the stable one, and many sites have none. Of about 2,100, 99% lay over the mean of the two neighbouring charges in HSE06, and a neutral H atom by 1.7 to 3.2 eV. In eight small radicals in r²SCAN, each element's largest principal values were on average within 3% of those of PySCF with all electrons. In another, whose spin lies in a p orbital of O, r²SCAN's isotropic part there was 50% too large, and HSE06's 4%. At a Zn with spin in its d shell, the core's term that is left out can exceed the isotropic coupling. In six defects' cells in r²SCAN, four k-points moved the largest isotropic coupling by at most 3%, though in three the gap closed, so a larger cell, which wasn't tried, might not hold the electron so. LAK's and HSE06's values are at r²SCAN's structure, and would differ at their own. No second code has repeated a film. Against the largest principal values at ten nuclei, of interstitial Zn in ZnSe, H in CaF₂, muonium in MgO and the radicals ZnH, GaO and InO, HSE06's median miss was 5%, with eight within 30%, which passes our bars of 15% and three quarters. r²SCAN's was 5%, and LAK's 6%. But the only Ga and In among them, in GaO and InO, were 46 and 68% too small in HSE06, 30 and 44% in r²SCAN, and 10 and 12% in LAK. We found no measured coupling of a vacancy, or in a film."], "members": [{"note": "Its form lies over another that a wider search found at its site."}, {"member": "cell 4, site 101, In 1 (5 O)", "note": "Its form is shallow in r²SCAN, and may ionise in a larger cell. Its form lies over another that a wider search found at its site. Its form relaxes to another structure in HSE06.", "r²SCAN": 2819.0, "LAK": 2840.0, "HSE06": 3136.0}, {"note": "Its form relaxes to another structure in HSE06, and ionises."}, {"member": "cell 6, site 143, In 39 (4 O)", "note": "Its form is shallow in r²SCAN, and may ionise in a larger cell.", "r²SCAN": 3245.0, "LAK": 3333.0, "HSE06": 3430.0}]}]}